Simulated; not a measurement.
{"formula": "Sr8ON4", "space_group": "F-43m", "property": "orbital make-up of the electronic states", "method": {"name": "r²SCAN+rVV10, with Löwdin's projections of the states", "program": "our DFT code", "known_error": "In our tests on 61 crystals, our DFT code and VASP agreed within 0.05 eV on a centre and 1 point on a share nine times in ten, but another choice of orbitals often changes a share by 10 to 60% of itself, and typically moves a centre by 0.1 eV, or by 0.3 for an early metal's d and 0.7 for a metal's p."}, "notes": ["Our DFT code projects the states on free atoms' orbitals, made orthogonal by Löwdin's method, and our own script averages over energy, so counts and shares are approximate.", "A shell's centre is the mean energy of the middle 80% of its filled states, over all its element's atoms, and its marks are the means around their 10% and 90% points. Its count includes its share of the bonds, so a formally empty shell has one too.", "What a shell has below the lowest energy that is counted, as in the 2s bands of N, O and F, is left out, so its count can be short.", "Energies are from the valence-band top, and states are counted down to −12 eV. A shell may have gaps between its marks, so its centre is a mean and needn't be a level. Weight in a distant band can pull a mark far out, and the centre too.", "The shares of the highest filled and the lowest empty state are means over any states that are degenerate with them. Those within 0.3 eV can differ, since a flatter band nearby can outweigh that state.", "The empty d shell of Sr is projected on for the shares, and not for the counts.", "The d shell of Sr is wide enough to take in part of the neighbours' states, so its weight in the filled states can be too high."], "caution": "Some of these results are doubtful; see the notes after them.", "structure": {"cell": {"a": 10.899}, "sites": [["Sr", "16e", 0.1337, 0.1337, 0.1337], ["Sr", "16e", 0.6107, 0.6107, 0.6107], ["O", "4a", 0, 0, 0], ["N", "16e", 0.377, 0.377, 0.377]], "relaxed_in": "r²SCAN+rVV10", "starting_structure": "a calculated one from the Alexandria database"}, "values": {"filled_shells": {"O 2p": {"electrons_per_atom": 5.4, "centre_eV": -3.12, "lower_mark_eV": -3.2, "upper_mark_eV": -2.5}, "N 2p": {"electrons_per_atom": 4.8, "centre_eV": -1.49, "lower_mark_eV": -2.2, "upper_mark_eV": -1.2}}, "shares_within_0.3_eV_of_the_valence_band_top_percent": {"Sr 4d": 38, "N 2p": 24, "O 2p": 2, "the rest": 36}, "shares_within_0.3_eV_of_the_conduction_band_bottom_percent": {"Sr 4d": 53, "N 2p": 12, "O 2p": 1, "the rest": 33}, "shares_of_the_highest_filled_state_percent": {"Sr 4d": 30, "N 2p": 29, "O 2p": 1, "the rest": 41}, "shares_of_the_lowest_empty_state_percent": {"Sr 4d": 58, "N 2p": 12, "the rest": 30}}, "ground_state": {"method": "r²SCAN+rVV10", "program": "our DFT code", "energy_above_hull_meV_per_atom": 62, "magnetic_order": "none"}, "notes_on_the_results": {"notes": ["The rest of the states lies in shells that aren't named, such as most elements' outer s, or in no orbital, as between the atoms. At the highest filled state it is so large that the named shells are a poor description. Most metals' empty p shells aren't projected on, so their neighbours' counts and shares take in part of that weight.", "The remaining notes are on the crystal's structure and ground state.", "At its size, the gap in r²SCAN+rVV10 is typically 20 to 40% too narrow, by our tests, and can be under half the real one."]}, "run_times": {"this_property": ["Our DFT code, r²SCAN+rVV10 single point with density of states, 2 runs (13 atoms, 5×5×5 k-mesh, 9×9×9 k-mesh for the density of states): 21 s each on 16 vCPUs (AMD EPYC).", "Of these, the runs added for the analysis of the shells (methods run: r²SCAN+rVV10) used 5.6 vCPU-minutes.", "Of these, the runs added for the analysis of the band edges (methods run: r²SCAN+rVV10) used 5.6 vCPU-minutes.", "A calculation may also rest on runs that weren't added for it."]}}